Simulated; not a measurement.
{"property": "adsorption energy", "adsorbate": "MeCHO", "adsorbate_name": "acetaldehyde", "adsorbate_formula": "C2H4O", "surface": "amorphous SiO₂ with 4.1 OH per nm²", "series": ["Adsorption of aldehydes and ketones on amorphous SiO₂ with 4.1 OH per nm², changing the groups on the carbonyl", "Adsorption of MeCHO on hydroxylated amorphous oxides, changing the oxide", "Adsorption of MeCHO on the metals, nitrides and oxides that meet in selective deposition, changing the surface", "Adsorption of MeCHO on amorphous SiO₂, changing how the surface is ended"], "definition": "The energy of the slab with one adsorbate, less those of the relaxed clean slab and the free adsorbate, so that a negative one means binding. It has no zero-point, thermal or spin–orbit term.", "method": "Plane-wave PAW DFT, with a dipole correction and Gaussian smearing of 0.01 eV, extrapolated to none. r²SCAN+rVV10 relaxed the slabs at a cutoff of 570 eV with the Γ point. rev-vdW-DF2, RPBE-D3, HSE06-D3 and ωB97M-V are self-consistent single points on those structures, at 510 eV (570 for ωB97M-V). D3 is the dftd3 library's, with zero damping for RPBE and Becke–Johnson damping for HSE06. The free adsorbate is in a box, at Γ. The DFT code's cutoffs are the middle of a smooth edge, and its single points have its search for lower electronic states. The slab's runs have no spin, and that with the adsorbate was tested for a magnetic state.", "slab": "The slab was cut from a glass that the learned potential PET-MAD-S 1.6 quenched from the melt, and that r²SCAN+rVV10 relaxed to zero stress. Its lower part is held, and the cut bonds there are capped with H or OH. That potential chose which silanols to condense, and annealed the top, and r²SCAN+rVV10 then chose among several forms. Its cell has 60 O, 29 Si and 12 H, and one adsorbate on one side, which is 0.69 per nm².", "search": "The learned potential PET-MAD with D3 proposed poses from 80 starts and 48 further moves, and a second search proposed other sites for a product. DFT took a few steps in 12 trials, and went on to relax 4. The search was for the whole molecule, and didn't look for its reactions, whose products may lie much lower. Starts were put in contact, so a barrier may lie between the gas and a structure here.", "known_errors": "Against 14 measured energies of small molecules on hydroxylated silica, r²SCAN+rVV10 failed our check. It missed them by 0.51 eV on average (95% of their mean), mostly binding too strongly, and changes between like cases by 0.30 eV (326%). The other methods' errors in the energies were 83% in rev-vdW-DF2, 78% in RPBE-D3, 101% in HSE06-D3 and 93% in ωB97M-V. All but one of those cases set a powder against the best site of a small patch of glass, which has deep hollows and strained Si. They leave out additions across a Si–O bond, by a rule made after the first results. On quartz, the one crystal, r²SCAN+rVV10's error was 5%. In 76 adsorptions of molecules on silicon and, less often, its oxide and nitride, mostly weak ones, the mean differences from our values corrected to CCSD(T) were 8% (0.05 eV) for r²SCAN+rVV10, 10% for rev-vdW-DF2, 12% for ωB97M-V, 15% for RPBE-D3 and 17% for HSE06-D3. In 70 random cases, two searches that were at least as thorough as this one differed by over 0.05 eV in five (by up to 1.2 eV, or about 50%), and in a sixth only one of them found a minimum with the molecule whole. So a lower structure is missed in a few per cent or more. In 25 cases, 1.3 to 2 times the area moved the energy by 0.02 eV on average (1%), and 0.19 at most. In 27 cases on nine crystalline faces, a slab half as thick again moved it by 0.01 eV on average (1%) and 0.08 at most, but on rutile TiO₂(110) the thickness moved it by up to 0.3 eV (12%). ", "notes": ["This is one patch of 1.5 nm² of one glass, whose sites differ from each other and from other patches'. It has strained small rings, and hollows about 5 Å deep.", "The energies here count from a higher, metastable form."], "adsorption_energy_eV": {"r²SCAN+rVV10": -0.98, "rev-vdW-DF2": -0.96, "RPBE-D3": -0.93, "HSE06-D3": -1.01, "ωB97M-V": -0.96}, "agreement": "The 5 functionals agree on the sign. They span 0.08 eV, or 8% of r²SCAN+rVV10's value.", "lower_product_from_another_start": {"about": "So in r²SCAN+rVV10 the whole adsorbate is at best metastable. The barrier to this wasn't calculated and may be high, and other products may lie lower.", "binding": "Its O is bonded to 1 Si of the surface; 1 of its C is bonded to 1 O of the surface. It has gone into one of the slab's bonds. Within the slab 1 Si–O bond opened.", "energy_from_the_same_zero_eV": {"r²SCAN+rVV10": -1.59, "rev-vdW-DF2": -1.45, "RPBE-D3": -1.22, "HSE06-D3": -1.62, "ωB97M-V": -1.57}}, "log10_of_the_desorption_rate_per_s": {"about": "Only an estimate, which takes the binding energy for the barrier. Its prefactor of 1e16 per second is assumed, and could be off by two or three powers of ten. Each 0.1 eV of error in the energy is about another, and r²SCAN+rVV10 mostly binds too strongly, so the true rate is probably higher, and may lie outside the range. A reaction may come first.", "150 °C": {"r²SCAN+rVV10": 4, "range_over_the_functionals": [4, 5]}, "300 °C": {"r²SCAN+rVV10": 7, "range_over_the_functionals": [7, 8]}}, "in_r²SCAN+rVV10": {"geometry": {"about": "A bond here is a distance within 0.4 Å of the sum of two covalent radii, or 0.3 Å with H.", "binding": "No atom of it is within bonding distance of the surface. It accepts 2 hydrogen bonds.", "hydrogen_bonds_ang": [{"surface O–H···O": 1.72}, {"surface O–H···O": 1.89}], "height_of_its_lowest_C_over_the_outermost_O_ang": -0.66, "its_most_changed_bonds_free_and_adsorbed_ang": {"C–C": [[1.495, 1.476]], "C–O": [[1.203, 1.222]], "C–H": [[1.114, 1.105], [1.087, 1.095], [1.093, 1.088], [1.093, 1.095]]}, "largest_move_in_the_slab_but_for_H_ang": {"O": 0.14}, "shortest_distance_to_its_periodic_images_ang": 8.94}, "parts_of_the_energy_eV": {"straining_the_slab": 0.2, "straining_the_adsorbate": 0.02, "joining_the_two_in_those_shapes": -1.2}, "rVV10's_term_within_the_whole_eV": -0.22, "bader_charges_e": {"net_on_the_adsorbate's_atoms": 0.06, "at_its_closest_bonds_before_and_after": {"surface H (which had bonds to 1 O)": [0.62, 0.66], "adsorbate O (which had bonds to 1 C)": [-1.17, -1.2]}}, "dipole_of_the_free_adsorbate_debye": 2.85, "shift_of_the_vacuum_level_on_adsorption_eV": 0.17, "other_relaxed_structures": [{"binding": "No atom of it is within bonding distance of the surface, and it has no ordinary hydrogen bond.", "energy_from_the_same_zero_eV": -0.43}], "structure": {"about": "In Å, from the slab's nearest atom, with z along the outward normal.", "cell_ang": [[12.048, 0.0, 0.0], [-0.184, 12.041, 0.0], [0.0, 0.0, 32.0]], "adsorbate": ["C 3.23 -2.36 -0.27", "C 2.28 -1.23 -0.20", "O 1.07 -1.34 -0.06", "H 4.00 -2.23 0.49", "H 3.76 -2.31 -1.23", "H 2.73 -3.32 -0.17", "H 2.71 -0.22 -0.29"], "nearest_atoms_of_the_slab": ["H 0.00 0.00 0.00", "H 0.04 -2.93 0.04", "O -0.68 0.71 0.02", "O 2.19 -2.67 -3.57", "O -0.46 -3.75 -0.06", "O 3.19 -5.01 -2.53", "O 1.94 -0.02 -3.14", "O 6.50 -3.86 -0.85", "O 2.21 2.58 -2.09", "O -1.07 -2.74 -2.40", "Si 2.25 -4.31 -3.66", "Si 1.42 1.53 -3.06", "O 7.50 -1.80 0.38", "O 5.00 -5.93 -0.86", "Si 3.81 -6.36 -1.84", "Si -1.46 -3.87 -1.31", "Si 1.54 -1.28 -4.13", "O 7.39 -1.83 -2.27", "Si -0.60 2.00 -0.96", "O 2.72 -7.14 -0.92"]}}, "orbital_levels_from_the_vacuum_eV": {"about": "A thin slab's edges differ from a thick crystal's, and may be those of either face. An empty level within 1.2 eV of the vacuum is left out.", "r²SCAN+rVV10": {"clean_slab_over_the_whole_zone": {"highest_filled": -8.15, "lowest_empty": -1.94}, "free_adsorbate": {"highest_filled": -6.19, "lowest_empty": -1.66}, "with_the_adsorbate_on_the_mesh": {"highest_filled": -8.11, "lowest_empty": -3.24, "shares_of_those_on_the_adsorbate": [0.84, 0.97]}}, "HSE06": {"clean_slab_over_the_whole_zone": {"highest_filled": -9.09, "lowest_empty": -1.75}, "free_adsorbate": {"highest_filled": -7.13}, "with_the_adsorbate_on_the_mesh": {"highest_filled": -8.99, "lowest_empty": -2.69, "shares_of_those_on_the_adsorbate": [0.85, 0.96]}}}, "runs_below": "They are those on the slab with its adsorbate, and any that ran out of memory. The references' had like inputs, and are left out with their warnings. The first steps were stopped after six on purpose, which the DFT code can call a failure.", "run_times": ["search for poses with the learned potential PET-MAD-S 1.6.0 and D3 (108 atoms): 2,055 s on 16 vCPUs (AMD EPYC).", "r²SCAN+rVV10 first steps from several poses in the DFT code, 4 runs (108 atoms): 153 to 363 s each on 8 vCPUs (AMD EPYC).", "r²SCAN+rVV10 relaxation, 4 runs (108 atoms): 78 to 154 s each on 8 vCPUs (AMD EPYC).", "relaxations with a learned potential, and not DFT (108 atoms): 62 s on one shared H100.", "r²SCAN+rVV10 single point, 4 runs (108 atoms): 118 to 203 s each on 8 vCPUs (AMD EPYC).", "rev-vdW-DF2 and RPBE single points, 2 runs (108 atoms): 41 to 44 s each on 8 vCPUs (AMD EPYC).", "HSE06 single point, 2 runs (108 atoms): 17 to 24 s each on one H200.", "ωB97M-V single point (108 atoms): 27 s on one H200.", "ωB97M-V single point (108 atoms): 21 s on one H100."]}